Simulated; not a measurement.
{"formula": "Ti2Rh5Ir", "space_group": "Amm2", "property": "electric field gradients and quadrupole couplings", "method": {"name": "r²SCAN", "program": "dft", "known_error": "These runs use's own PAW data, which differ from the ground state's."}, "notes": ["The gradients are for atoms at rest. Vzz is the tensor's principal value of largest size. A coupling is the size of eQVzz/h, for the isotope's tabulated quadrupole moment Q (Stone, IAEA, INDC(NDS)-0833, 2021). A site's number counts its element's sites in the structure's order.", "Spin–orbit coupling is left out, which can move the gradients at and beside Ir. In our tests it moved some heavy elements' by next to nothing, and Bi's in Bi₂Se₃ by over half.", "The remaining notes are on the crystal's structure and ground state.", "The crystal lies 27 meV per atom above another structure of this formula, one from Alexandria in space group Pbam."], "caution": "Some of these results are doubtful; see the notes after them.", "structure": {"cell": {"a": 4.346, "b": 5.455, "c": 9.48}, "sites": [["Ti", "2a", 0, 0, 0], ["Ti", "2b", 0.5, 0, 0.3348], ["Rh", "2a", 0, 0, 0.501], ["Rh", "4d", 0, 0.2494, 0.75], ["Rh", "4e", 0.5, 0.2486, 0.584], ["Ir", "2b", 0.5, 0, 0.8332]], "relaxed_in": "r²SCAN", "starting_structure": "a calculated one from the Open Quantum Materials Database"}, "values": {"sites": {"Ti1": {"Vzz_1e21_V_per_m2": -1.12, "asymmetry": 0.9, "isotope": "49Ti", "quadrupole_coupling_size_MHz": 6.68, "highest_NQR_line_MHz": 1.31}, "Ti2": {"Vzz_1e21_V_per_m2": -0.75, "asymmetry": 0.74, "isotope": "49Ti", "quadrupole_coupling_size_MHz": 4.45, "highest_NQR_line_MHz": 0.898}, "Rh1": {"Vzz_1e21_V_per_m2": -2.21, "asymmetry": 0.61}, "Rh2": {"Vzz_1e21_V_per_m2": -1.53, "asymmetry": 0.95}, "Rh3": {"Vzz_1e21_V_per_m2": -3.11, "asymmetry": 0.05}, "Ir": {"Vzz_1e21_V_per_m2": -5.32, "asymmetry": 0.24, "Vzz_axis": "along c", "isotope": "191Ir", "quadrupole_coupling_size_MHz": 105, "highest_NQR_line_MHz": 53.0}}}, "ground_state": {"method": "r²SCAN", "program": "dft", "energy_above_hull_meV_per_atom": 27, "magnetic_order": "none"}, "notes_on_the_results": {"notes": ["By Löwdin's projections in the DFT code, Ir's d orbitals hold 7.94 electrons, and dxy + dx²−y² − (dxz + dyz)/2 − dz² is +0.01, with z along the axis of Vzz. These counts move charge from anions to cations, so they compare only between sites with like neighbours, and to about 0.03 electron. A positive imbalance makes Vzz more positive, but uneven p orbitals, which aren't counted, often outweigh it.", "The gradient at Ir is less sure than the known error says.", "At Ti1, Ti2, Rh1, Rh2 and Rh3, a coarser mesh of k-points may change the gradient by up to a quarter, or by 0.04 × 10²¹ V/m² where it is small.", "Where the asymmetry is near 1, Vzz's sign and axis say little."]}, "run_times": {"this_property": ["r²SCAN single point with electric field gradients (8 atoms, 3,510 k-points): 2.8 min on 4 vCPUs (Intel Xeon).", "r²SCAN single point with electric field gradients on a coarser k-mesh as a check (8 atoms, 1,728 k-points): 2.2 min on 4 vCPUs (Intel Xeon).", "r²SCAN single point (8 atoms, 864 k-points): 1.7 min on 4 vCPUs (Intel Xeon).", "Together these used 27 vCPU-minutes."]}}